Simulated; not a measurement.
{"material": "amorphous Si₆₃Ge₂₆Nb₁₁ oxide", "nominal_atomic_percent": {"Ge": 8.51, "Nb": 3.6, "O": 67.27, "Si": 20.62}, "how_its_cells_were_made": "The learned potential PET-MAD-S 1.6 cooled 6 melts of about 100 atoms (starting temperature 4100 to 4400 K) at 89 to 96 K/ps, with its pressure corrected to DFT's, to 45% of their starting temperature, and then to 300 K in a few ps. VASP, in r²SCAN+rVV10 without spin, then relaxed each glass's atoms and volume at 0 K. Springs kept the hot anions from pairing. So fast a quench leaves more disorder than a real glass has, and the composition may really crystallise or unmix.", "cell": "Number 6 of 6. One cell's values scatter about the glass's.", "atoms_in_the_cell": {"Ge": 9, "Nb": 4, "O": 68, "Si": 20}, "structure": {"method": "A learned potential's quench, last relaxed in r²SCAN+rVV10 by our DFT code.", "cubic_cell_side_angstrom": 11.467, "positions_angstrom": {"Ge": [[7.92, 1.03, 10.16], [7.52, 8.58, 10.15], [5.48, 10.84, 9.0], [0.24, 11.4, 9.93], [1.83, 7.71, 7.5], [11.01, 2.21, 0.6], [3.88, 4.12, 3.59], [1.24, 3.76, 5.13], [1.01, 10.67, 6.92]], "Nb": [[8.3, 7.54, 5.36], [10.01, 6.81, 8.67], [9.58, 10.57, 5.34], [2.38, 1.1, 4.54]], "O": [[4.84, 11.07, 7.4], [2.26, 3.51, 0.37], [8.0, 2.38, 7.64], [9.31, 8.38, 3.92], [9.04, 0.44, 8.95], [0.85, 4.84, 3.83], [10.59, 2.45, 7.88], [0.11, 7.45, 7.83], [5.81, 7.64, 2.59], [0.06, 9.96, 10.88], [7.12, 3.07, 1.72], [11.17, 3.88, 0.08], [1.91, 11.29, 3.51], [2.1, 9.42, 7.46], [5.96, 3.64, 8.74], [6.7, 0.02, 5.6], [6.53, 1.14, 3.22], [1.42, 5.44, 10.25], [8.23, 5.8, 4.62], [3.56, 4.54, 9.03], [2.83, 7.09, 8.77], [8.22, 2.71, 10.71], [3.96, 1.97, 9.53], [8.52, 10.98, 3.81], [6.41, 0.8, 9.37], [8.2, 7.22, 9.29], [0.9, 1.64, 1.51], [9.12, 6.93, 6.9], [9.58, 2.23, 1.58], [3.85, 6.12, 11.09], [4.0, 8.38, 4.39], [6.5, 7.99, 5.14], [1.18, 5.72, 1.35], [9.5, 0.65, 6.33], [5.55, 2.11, 6.69], [10.72, 6.59, 2.81], [11.36, 11.02, 8.25], [9.64, 4.11, 6.04], [10.74, 1.17, 10.69], [6.19, 5.77, 0.84], [0.68, 4.31, 6.7], [5.5, 3.53, 3.85], [5.0, 3.77, 11.15], [0.7, 2.19, 4.65], [8.28, 7.04, 1.87], [8.64, 9.37, 6.28], [6.46, 9.4, 9.05], [8.91, 9.56, 10.61], [2.27, 7.02, 5.98], [3.98, 4.8, 1.94], [3.35, 1.14, 0.53], [10.22, 8.72, 1.33], [2.99, 3.48, 5.08], [8.0, 3.14, 4.23], [4.23, 0.65, 5.0], [4.19, 10.86, 10.17], [3.87, 5.77, 4.3], [10.29, 4.97, 8.51], [1.8, 7.25, 3.42], [3.04, 2.48, 2.81], [11.39, 10.11, 5.61], [10.57, 7.54, 10.38], [1.85, 0.54, 9.9], [6.65, 8.25, 0.15], [7.78, 0.62, 0.42], [1.92, 0.53, 6.37], [7.0, 4.35, 6.4], [6.0, 10.02, 3.53]], "Si": [[2.93, 5.83, 9.77], [5.53, 8.52, 3.9], [8.21, 4.32, 5.32], [1.12, 4.65, 0.16], [5.28, 0.6, 6.2], [8.14, 2.21, 0.82], [6.75, 2.74, 3.27], [2.43, 2.19, 1.33], [9.32, 1.46, 7.72], [9.64, 7.69, 2.43], [4.74, 5.1, 0.57], [4.61, 3.45, 9.61], [0.79, 6.12, 2.86], [6.74, 7.18, 1.36], [10.32, 8.94, 11.18], [10.67, 3.95, 7.28], [3.35, 0.76, 10.42], [3.0, 7.1, 4.52], [6.59, 3.11, 7.37], [6.91, 11.27, 4.0]]}}, "density": {"method": "The volume that VASP's r²SCAN+rVV10 gave after the learned potential's quench.", "known_error": "It was 4% from the measured density (root mean square) in 45 oxide glasses and dense films.", "g_per_cm3": 2.95}, "thermal_conductivity": {"method": "Calculated by the harmonic theory of Allen and Feldman, in r²SCAN+rVV10 without spin, by our plane-wave PAW DFT code. That relaxed the cell's atoms again at its volume, to 0.003 eV/Å, and found its force constants by perturbation theory, at 500 eV and Γ. They were interpolated to 4×4×4 wavevectors, with the long-ranged forces of the Born charges. A mode's diffusivity sums its couplings to the others by the heat flux, and we gave that sum's delta function a Gaussian's standard deviation of 1.4 meV, which is four spacings of the lower half of the modes. The modes have Bose–Einstein statistics, and the structure is frozen at every temperature. Anharmonicity, the long free paths of sound waves, any electrons' heat and a film's interfaces are left out.", "known_error": "It usually reads low, and it failed its check on films. For about 55 bulk oxide glasses at room temperature, it gave a median 0.8 of the measured value, and 0.65 to 1.1 for eight in ten. About a quarter of those were measured as diffusivities, which we multiplied by our own heat capacities. For 19 oxide and nitride films the median was 0.8 too, but that range was 0.5 to 1.6, and it predicted the changes between one laboratory's films no better than assuming none. In–Zn and In–Ga–Zn oxides read 0.45 to 0.75, and no oxide of Hf or Zr could be checked. Other temperatures are nearly unchecked, and the cold values can be much lower still, as Si₃N₄'s was at 100 K.", "at_300_k_w_per_m_k": 0.723, "along_x_y_and_z_at_300_k_w_per_m_k": [0.745, 0.634, 0.79], "by_temperature_w_per_m_k": {"100 K": 0.412, "150 K": 0.541, "200 K": 0.623, "250 K": 0.68, "300 K": 0.723, "400 K": 0.782, "500 K": 0.819, "600 K": 0.844}}, "dielectric_response": {"method": "Perturbation theory in r²SCAN+rVV10 by our DFT code, on a shifted 2×2×2 mesh, with the ions' part from the harmonic modes at Γ. One soft mode can dominate that part in a cell.", "known_error": "These weren't themselves checked against measurements. In 356 oxide cells both constants were a median 2% above those of a method in VASP, whose static constant erred by about 25% against measured oxides. That one was 1.6 to 1.8 times too high for five of nine films with much La or Zr, and only 0.4 to 0.6 of the four highest measured constants, those of Nb₂O₅, SrTa₂O₆, LaLuO₃ and a bismuth borate.", "electronic_dielectric_constant": 2.52, "static_dielectric_constant": 5.48, "mean_born_charges_e": {"Ge": 3.33, "Nb": 4.76, "O": -1.71, "Si": 3.36}}, "run_times": ["r²SCAN+rVV10 relaxation, perturbation theory with a field and Allen–Feldman sums in our DFT code (101 atoms): 719 s on 16 vCPUs (AMD EPYC)."]}